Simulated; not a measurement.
{"formula": "LaIr2In5", "space_group": "Immm", "property": "optical response and colour of a metal", "method": {"name": "r²SCAN", "program": "dft", "known_error": "In our tests on 21 metals, its reflectance near 633 nm missed the measured one by 4 percentage points in the median, but by 19 to 28 in copper, TiN and AuAl₂, and in an earlier test by 38 in VN."}, "notes": ["The spectrum is that of independent particles, without local fields or spin–orbit coupling. The free electrons' damping isn't calculated, but taken as 0.1 eV. The transitions between bands are smeared by 0.1 eV, and their lifetimes, which would smooth peaks and dips, are left out.", "A reflectance is a flat surface's at normal incidence, and the colour is that of its mirror reflection in daylight. They and ε are means over polarisations. The film is free-standing and has that mean ε, and the sunlight is AM1.5G. The sphere is far smaller than the wavelength, and a value for a range is a mean over photon energy.", "r²SCAN misplaces the f levels of La, so the transitions from or to them are unreliable.", "The lowest plasmon is taken as the first energy at which ε₁ rises through zero with an ε₂ under 2, or under 5 if that zero is sharp. The strongest peak of energy loss can lie far higher. Over 8 eV ε₁ often grazes zero, so the plasmon can be many eV wide, and another zero could have counted. Its energy hasn't been tested against measurement."], "values": {"unscreened_plasma_energy_of_free_electrons_eV": 4.37, "least_unscreened_plasma_energy_over_polarisations_eV": 3.99, "polarisation_of_plasmon_and_onset": "along a", "lowest_plasmon_eV": 12.56, "interband_onset_eV": null, "reflectance_percent": {"450 nm": 47, "550 nm": 52, "633 nm": 52, "650 nm": 52}, "permittivity_at_633_nm": {"ε1": 0.53, "ε2": 18}, "interband_ε2": {"0.5 eV": 40, "0.75 eV": 41, "1 eV": 36, "1.25 eV": 30, "1.5 eV": 22, "2 eV": 18, "3 eV": 14, "5 eV": 9.3}, "colour_CIELAB": {"L*": 77, "a*": -1, "b*": 4, "C*": 4}, "sunlight_absorbed_by_an_opaque_piece_percent": 42, "daylight_through_a_10_nm_film_percent": 26, "width_of_hyperbolic_range_eV": 0.0, "absorption_of_a_small_sphere_in_water_um2_per_um3": {"400 to 700 nm": 16, "700 to 1350 nm": 5.9}, "mean_interband_ε2_from_800_to_2500_nm": 34}, "structure": {"cell": {"a": 4.252, "b": 8.216, "c": 10.358}, "sites": [["La", "2a", 0, 0, 0], ["Ir", "4j", 0.5, 0, 0.2446], ["In", "2d", 0.5, 0, 0.5], ["In", "8l", 0, 0.192, 0.3443]], "relaxed_in": "r²SCAN", "starting_structure": "a calculated one from the Alexandria database"}, "ground_state": {"method": "r²SCAN", "program": "dft", "energy_above_hull_meV_per_atom": 42, "magnetic_order": "none"}, "notes_on_the_results": {"notes": ["The free electrons' plasma energy is 4.37 eV (4.6 along a, 4.0 along b and 4.5 along c). The plasmon is given for light polarised along a, where the crystal conducts best. That polarisation's ε₁ first rises through zero at 2.42 eV, but with an ε₂ of 14 that is too damped to count as a plasmon. The lowest zero that is sharp, or has little loss, is the plasmon at 12.56 eV.", "For light polarised along a, the ε₂ of the transitions between bands is already over 1 at 0.3 eV, the lowest energy that is looked at, so no onset is given. A clear window, in which it stays under 1 just above the plasmon, is looked for only where the plasmon lies under 5 eV.", "At 633 nm, by axis, ε is −2.1 + 14i along a, 4.4 + 21i along b and −0.70 + 18i along c.", "The absorption of a small sphere of it in water has no strong, clear peak between 0.5 and 5 eV, but rises to 55 μm² per μm³ by 5 eV. The sphere's plasmon needs ε₁ near −3.5 and a small ε₂.", "From 2.23 eV to 3.91 eV, ε₁ is negative for one polarisation and positive for another, and that is the widest of several such stretches. But to count as hyperbolic it has to be larger in size than ε₂ in both, and no such range is 0.05 eV wide. Within that stretch it comes nearest at 2.64 eV, where ε is 2.2 + 14i along a, −2.3 + 14i along b and 0.83 + 14i along c."]}, "run_times": {"this_property": ["r²SCAN single point with independent-particle optics (8 atoms, 360 k-points, 131 bands, k·p interpolation between the k-points): 2.2 min on 4 vCPUs (AMD EPYC)."]}}